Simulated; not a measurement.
{"formula": "Sc6PdSi2", "space_group": "P-62m", "property": "magnetic ground state among collinear orders", "method": {"name": "r²SCAN", "program": "dft", "known_error": "On metals with no moment on V to Ni or in an f shell in our tests, it told rightly whether a magnet has a net moment or is an antiferromagnet in 4 of 7, gave moments to 7 of 18 that have no magnetic order, and made weak magnets' moments several times too large. Its competing phases and elements may have used any of our builds. Put on one zero, their energies agreed within 0.13 meV per atom in nine of ten, but about one magnetic run in fifty ended in another state."}, "notes": ["The moments are spins alone, and a site's is that within a sphere whose radius is about 0.4 of its atom's shortest bond.", "A label such as Sc1 counts that element's sites, in the structure's order.", "The polarisation is averaged over about 0.1 eV.", "r²SCAN can give a metal moments that are too large, or that the real one lacks, and can choose the wrong order."], "caution": "Some of these results are doubtful; see the notes after them.", "structure": {"cell": {"a": 7.42, "c": 3.869}, "sites": [["Sc", "3f", 0.409, 0, 0], ["Sc", "3g", 0.7409, 0, 0.5], ["Pd", "1a", 0, 0, 0], ["Si", "2d", "1/3", "2/3", 0.5]], "relaxed_in": "r²SCAN", "starting_structure": "a calculated one from the Open Quantum Materials Database"}, "values": {"magnetic_order": "ferromagnetic", "kind_of_order_is_decided_in_this_method": true, "net_moment_μB_per_formula_unit": 3.13, "magnetisation_T": 0.2, "site_moments_μB": {"Sc1": 0.34, "Sc2": 0.23, "Pd": 0.09, "Si": -0.05}, "spin_polarisation_at_fermi_level_percent": 77, "list_of_orders": [{"order": "parallel spins", "energy_meV_per_magnetic_atom": 0}, {"order": "spins opposed in all of the Sc1–Sc2 pairs at 6.83 Å (0.3 μB on only 1/3 of the Sc)", "energy_meV_per_magnetic_atom": 29}, {"order": "parallel spins (0.2 μB on only 1/6 of the Sc)", "energy_meV_per_magnetic_atom": 53}]}, "ground_state": {"method": "r²SCAN", "program": "dft", "energy_above_hull_meV_per_atom": 69}, "notes_on_the_results": {"notes": ["By their coarse meshes of k-points, the list's energies can be several meV off.", "This is the lowest state found from seven collinear starts. The list's distances and energies, per Sc, are from rougher runs with fewer k-points, on the structure relaxed from parallel spins. With the two compared states relaxed and with the full k-points, the best other state (spins opposed in 2/3 of the Sc2–Sc2 pairs at 4.83 Å and all of Sc1–Sc2 at 6.83 Å) lies 27 meV per Sc higher. The list leaves out the state without moments, which lies at +58."]}}